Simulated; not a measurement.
{"formula": "NiCu5Zn6", "space_group": "Cmmm", "property": "plasma frequency and Fermi velocity", "method": {"name": "r²SCAN", "program": "The DFT code and BoltzTraP2 26.3.1", "known_error": "In our tests on 28 metals, its plasma frequencies missed the measured ones by 13% in the median and were mostly too high, most of all in the magnets Fe and FeSn, at 1.7 and 2.6 times the measured."}, "notes": ["BoltzTraP2 interpolated the bands from 4416 irreducible k-points. The sums over the Fermi surface are at 300 K, without spin–orbit coupling. The plasma frequency is Drude's, unscreened. All electrons are taken to have one mean free path λ, which isn't calculated. Correlations that make electrons heavier are left out."], "caution": "The crystal's structure or ground state is in some doubt; see the notes after the results.", "structure": {"cell": {"a": 4.131, "b": 12.415, "c": 5.75}, "sites": [["Ni", "2a", 0, 0, 0], ["Cu", "2d", 0, 0, 0.5], ["Cu", "4i", 0, 0.3329, 0], ["Cu", "4j", 0, 0.3311, 0.5], ["Zn", "4l", 0, 0.5, 0.2465], ["Zn", "8n", 0, 0.1641, 0.2472]], "relaxed_in": "r²SCAN", "starting_structure": "a calculated one from the Alexandria database"}, "values": {"plasma_frequency_eV": 8.06, "rms_fermi_velocity_1e5_m_per_s": 10.5, "resistivity_times_mean_free_path_1e-16_ohm_m2": 8.13, "lowest_plasma_frequency_eV": 7.84, "highest_plasma_frequency_eV": 8.22, "resistivity_times_mean_free_path_along_best_axis_1e-16_ohm_m2": 7.88, "resistivity_times_mean_free_path_along_worst_axis_1e-16_ohm_m2": 8.66}, "ground_state": {"method": "r²SCAN", "program": "dft", "energy_above_hull_meV_per_atom": 6, "magnetic_order": "none"}, "notes_on_the_results": {"notes": ["The plasma frequency is 8.22 eV along a, 8.13 along c and 7.84 along b, with a root mean square of 8.06. On their own k-mesh, these sums have 0.28 states per eV and atom at the Fermi level.", "The resistivity times λ is 7.88 × 10⁻¹⁶ Ω m² along a, 7.90 along c and 8.66 along b, with a harmonic mean of 8.13.", "The remaining notes are on the crystal's structure and ground state.", "The crystal's relaxation moved far from the starting structure.", "The crystal's relaxation began in space group C2/m with 12 atoms in the primitive cell, and ended within 0.03 Å of the higher symmetry of space group Cmmm."]}, "run_times": {"this_property": ["r²SCAN single point with band energies, 14 runs (12 atoms, 320 k-points): from 12 s (bands at 99 k-points) to 69 s (bands at 320 k-points) on 16 vCPUs (Intel Xeon), summing to 8.1 min.", "BoltzTraP2, band interpolation and Boltzmann transport, 4 runs (12 atoms, 8 bands): from 12 s (240 irreducible k-points) to 27 s (1,632 irreducible k-points) on 4 vCPUs, summing to 75 s.", "BoltzTraP2, band interpolation and Boltzmann transport (12 atoms, 8 bands, 4,416 irreducible k-points): 82 s on 32 vCPUs (AMD EPYC).", "Together these used 3.0 vCPU-hours."]}}